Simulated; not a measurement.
{"formula": "GaGeAt", "space_group": "Cmcm", "property": "relaxed structure and formation energy", "method": {"name": "r²SCAN+rVV10", "program": "our DFT code", "known_error": "On layered crystals in our tests, it missed measured formation enthalpies by 0.08 eV per atom and volumes by 1.9% on average."}, "notes": ["A learned potential took the relaxation's first steps, and DFT finished it. No distortion of lower symmetry was looked for, except any that an order of spins or orbitals brings, so the crystal may be unstable against one.", "The values with spin–orbit coupling rest on a further run, with no atom moved. All the others leave it out. In our tests on six compounds, our DFT code and VASP differed by 0.01 eV per atom on average in the coupling's effect on the formation energy.", "The hull is built from a list of measured and predicted phases of these elements, in the same method. Most of those were relaxed by a learned potential and then loosely by DFT, which in a few left the potential's cell as it was.", "Our list of phases has no other structure of this formula, so none was compared.", "Nearly all the compounds of At from which the hull is built are copies of like elements' compounds, so a missing competing phase is likelier than usual.", "Spin–orbit coupling, left out unless a result names it, is strong in At. In our r²SCAN tests it raised four astatides' formation energies by 0.2 eV per At atom, lowered KAtF₄'s by as much, and narrowed the astatides' gaps by up to 0.9 eV.", "Astatine has no stable isotope, so this crystal is radioactive.", "Its two gaps alone don't show whether spin–orbit coupling has inverted the bands."], "caution": "Some of these results are doubtful; see the notes after them.", "structure": {"cell": {"a": 4.273, "b": 21.434, "c": 4.077}, "sites": [["Ga", "4c", 0, 0.0885, 0.25], ["Ge", "4c", 0, 0.5333, 0.25], ["At", "4c", 0, 0.8215, 0.25]], "relaxed_in": "r²SCAN+rVV10", "before_relaxation": {"source": "a guess, made by putting other elements into another crystal's structure, with its cell estimated from like compounds, by learned potentials and a fit to DFT's volumes", "space_group": "Cmcm", "cell": {"a": 4.274, "b": 22.084, "c": 4.085}, "sites": [["Ga", "4c", 0, 0.0862, 0.25], ["Ge", "4c", 0, 0.5325, 0.25], ["At", "4c", 0, 0.8255, 0.25]]}}, "values": {"formation_energy_eV_per_atom": -0.181, "energy_above_hull_meV_per_atom": 0, "band_gap_eV": 0.05, "gap_is_direct": true, "least_direct_gap_eV": 0.05, "density_g_per_cm3": 6.27, "volume_Å3_per_atom": 31.12, "magnetic_order": "none", "formation_energy_with_spin_orbit_eV_per_atom": -0.134, "band_gap_with_spin_orbit_eV": 0.07, "least_direct_gap_with_spin_orbit_eV": 0.09, "dimensions_of_bonding": 2, "is_polar": false, "nearest_neighbours_Å": {"Ga–Ge": 2.44, "Ga–At": 2.81}, "neighbours": {"Ga": "2 Ge at 2.44 Å (122° apart) and 2 At at 2.81 Å [GaGe₂At₂ tetrahedron, angles 93 to 122°]", "Ge": "2 Ga at 2.44 Å and 2 Ge at 2.49 Å", "At": "2 Ga at 2.81 Å (93° apart)"}, "lowest_mixture_of_other_formulas": [{"formula": "GaAt", "space_group": "C2/m", "share_of_atoms": 0.667, "formation_energy_eV_per_atom": -0.243, "structure_is_by_analogy": true}, {"formula": "Ge", "share_of_atoms": 0.333}], "energy_above_that_mixture_meV_per_atom": -19}, "notes_on_the_results": {"notes": ["With a gap as narrow as this crystal's, r²SCAN+rVV10 can put the wrong valley lowest, as it does in Ge.", "The strongest bonds, judged by their lengths, form layers, and the shortest contact between those is At–At at 4.26 Å.", "The formation energy is relative to α-Ga, diamond Ge and solid At₂ (a calculated form, as the solid has never been made).", "The relaxed crystal is itself among the listed phases, one built by analogy with a form of GaGeI.", "No moments survive from a start with parallel spins.", "The band gap is direct, at the zone-boundary point k = (0, 1, 0). Here k is in the reciprocal axes of the conventional cell.", "In r²SCAN+rVV10, a gap as narrow as this crystal's is often half the real one, or less."]}, "run_times": {"relaxation_and_ground_state": ["The learned potential PET-MAD, first guess at the structure, which DFT may not use (6 atoms): 9 s on 4 vCPUs (AMD EPYC).", "Our DFT code, r²SCAN+rVV10 single point, 4 runs (6 atoms, 60 k-points): from 13 s (light settings) to 41 s (spin-polarised) on 4 vCPUs (Intel Xeon), summing to 93 s.", "Our DFT code, r²SCAN+rVV10 relaxation, 2 runs (6 atoms, 243 k-points): 22 s (2 steps) and 1.9 min (14 steps) on 16 vCPUs (Intel Xeon).", "Our DFT code, r²SCAN+rVV10 single point with band energies (6 atoms, 120 k-points, bands at 126 k-points): 12 s on 16 vCPUs (Intel Xeon).", "Our DFT code, r²SCAN+rVV10 single point with band energies, 2 runs (6 atoms, 120 k-points): 23 s (bands at 14 k-points) and 29 s (bands at 4 k-points) on 4 vCPUs (Intel Xeon).", "Our DFT code, r²SCAN+rVV10+SOC single point with band energies, 2 runs (6 atoms, 60 k-points): 36 s (bands at 11 k-points) and 3.2 min (with a search for the band edges over many further k-points) on 16 vCPUs (Intel Xeon).", "Together these used 1.8 vCPU-hours."]}}